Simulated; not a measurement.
{"material": "amorphous Ge₃₇Ga₃₀Te₃₃", "family": "selector and phase-change alloys", "design": {"base": "Te", "second": "Ge", "second_percent": 37, "third": "Ga", "third_percent": 30, "fourth": null, "fourth_percent": 0}, "nominal_atomic_percent": {"Ga": 30.0, "Ge": 37.0, "Te": 33.0}, "method": "One cell of this glass, which learned potentials quenched from the melt and DFT then relaxed. One cell's values scatter about the glass's. The melts were cooled under a load, which was chosen to bring six trial glasses near their measured densities. So fast a quench leaves more disorder than a real glass has, and the composition may really crystallise or unmix. VASP then calculated the cells in r²SCAN+rVV10 at one k-point, without spin. A cell counts as relaxed if no force is over 0.15 eV/Å. A learned potential proposes how the ions follow a strain or a field, and directions in which it slides are pinned. That can leave one cell's modulus a fifth too high. The moduli are Voigt's averages, an upper bound. Neighbours are counted within 0.4 Å of the sum of their covalent radii but not across four-membered rings, and their means are over the atoms. The mean bond length averages each kind of bond's median. The formation energy is from the elements' crystals and molecules, whose runs had their own cutoff and k-meshes, with no correction. The electrons' responses are plain r²SCAN's. The spectrum is of independent electrons on a finer mesh, with the empty bands raised by HSE06's shift. Tauc's line is fitted where α is 100,000 to 400,000 per cm. The index is at 1550 nm, from that spectrum alone. The index leaves out the defects' absorption, below the Tauc gap or under 0.25 eV in r²SCAN. A nearly gapless cell's index can be a fifth from the others'.", "check_against_measurements": {"summary": "Against measurements on chalcogenide films and glasses, this method's mean error, and its root-mean-square error in a change, were: density 3% low and 4% (32 cases, and 1 with no value); Young's modulus 14% low and 20% (32 cases); index 7% high and 11% (18 cases); dielectric constant κ 4% high and 24% (8 cases, and 2 with no value); Tauc gap 22% low and 29% (27 cases). Over amorphous materials of all sorts, they were 1% high and 2% for 50 bond lengths, and 1% high and 13% for 53 coordination numbers. Between like materials the Tauc gap did no better than predicting no change. There were too few cases to judge dielectric constant κ. No formation energy or thermal conductivity was compared.", "properties": {"density": {"bar": "met", "least_change_taken_as_resolved": "10%"}, "Young's modulus": {"bar": "missed, with an error in a change of 20%, against a bar of 13% and 44% for predicting no change", "least_change_taken_as_resolved": "22%"}, "refractive index": {"bar": "missed, with an error in a change of 11%, against a bar of 3.5% and 22% for predicting no change", "least_change_taken_as_resolved": "13%"}, "mean bond length": {"bar": "missed, with an error in a change of 2.7% among films, against a bar of 2% and 22% for predicting no change", "least_change_taken_as_resolved": "4%"}, "mean coordination number": {"bar": "missed, with an error in a change of 13% (15% among films), against a bar of 10% and 69% for predicting no change", "least_change_taken_as_resolved": "17%"}}, "failed": {"Tauc gap, between like materials": "an error in a change of 29%, against a bar of 9% and 24% for predicting no change"}}, "atoms_in_the_cell": {"Ga": 30, "Ge": 37, "Te": 33}, "density_g_per_cm3": 5.425, "youngs_modulus_gpa": 51.331, "mean_coordination": 3.56, "mean_bond_length_angstrom": 2.583, "formation_energy_ev_per_atom": -0.061, "bulk_modulus_gpa": 35.189, "shear_modulus_gpa": 20.42, "failures": [], "structure_from_the_learned_potential": {"cubic_cell_side_angstrom": 14.07, "positions_angstrom": {"Ga": [[1.304, 11.303, 11.148], [6.908, 4.57, 1.608], [7.628, 12.226, 6.036], [12.782, 5.865, 9.622], [7.655, 9.962, 5.245], [0.382, 11.735, 5.053], [6.719, 10.503, 13.393], [6.282, 8.404, 0.526], [2.518, 8.801, 14.014], [13.586, 0.09, 1.784], [6.079, 3.006, 6.468], [5.044, 10.99, 11.688], [7.366, 0.41, 9.949], [4.95, 5.917, 7.872], [4.248, 5.518, 12.277], [12.014, 12.722, 9.74], [9.08, 9.587, 8.803], [1.913, 13.067, 9.597], [12.026, 9.211, 12.027], [2.14, 8.615, 7.728], [3.196, 13.834, 2.727], [12.416, 2.588, 12.54], [9.929, 4.161, 5.372], [3.256, 4.067, 3.813], [3.953, 10.302, 4.428], [10.694, 5.281, 1.407], [13.628, 4.295, 2.708], [11.841, 8.5, 6.652], [0.521, 7.273, 0.524], [8.977, 3.79, 9.494]], "Ge": [[0.002, 13.832, 6.257], [8.428, 10.303, 2.974], [12.699, 1.534, 5.159], [8.913, 2.407, 3.91], [12.064, 3.393, 6.817], [9.906, 13.976, 10.195], [12.762, 6.145, 7.177], [5.038, 10.592, 9.162], [2.269, 0.863, 6.123], [2.302, 2.856, 7.541], [14.058, 1.994, 3.221], [6.501, 1.946, 4.274], [4.434, 13.855, 6.751], [4.635, 8.366, 8.026], [9.752, 13.556, 0.006], [5.154, 3.137, 2.489], [10.648, 11.352, 3.463], [9.984, 7.787, 12.013], [6.751, 11.646, 1.62], [1.631, 9.026, 10.166], [6.024, 13.648, 4.921], [5.809, 1.276, 8.163], [13.959, 2.436, 8.319], [10.248, 1.263, 12.258], [10.656, 0.668, 3.993], [2.305, 1.766, 3.877], [11.29, 13.331, 1.994], [3.907, 2.276, 9.315], [3.248, 0.655, 10.968], [2.204, 10.541, 6.189], [10.034, 7.381, 0.413], [2.561, 1.897, 13.057], [3.393, 11.978, 7.873], [4.964, 12.216, 3.272], [13.893, 13.99, 8.675], [8.274, 8.157, 1.906], [3.918, 4.314, 6.228]], "Te": [[6.611, 5.988, 13.449], [14.039, 3.653, 10.616], [10.234, 12.758, 5.742], [4.436, 1.181, 0.726], [9.227, 3.111, 1.341], [7.61, 0.023, 1.349], [5.214, 4.416, 10.122], [9.169, 8.22, 6.546], [10.187, 1.79, 8.25], [2.828, 11.378, 13.305], [1.48, 6.014, 3.029], [0.173, 0.707, 13.319], [2.411, 4.447, 13.682], [11.609, 5.706, 3.854], [7.865, 4.894, 7.307], [5.504, 8.433, 5.508], [7.988, 2.625, 11.685], [3.724, 8.064, 11.669], [7.818, 8.35, 10.73], [1.294, 6.282, 6.976], [13.965, 7.479, 11.381], [12.666, 9.805, 4.418], [12.893, 11.697, 12.125], [1.09, 12.135, 2.42], [7.447, 11.718, 8.672], [4.09, 8.395, 2.019], [7.696, 6.17, 3.539], [12.216, 8.829, 0.726], [5.535, 13.682, 11.781], [12.94, 4.727, 0.104], [11.681, 10.133, 8.889], [9.16, 11.401, 12.66], [10.582, 5.35, 11.048]]}}, "structure_relaxed_by_dft": {"cubic_cell_side_angstrom": 14.013, "positions_angstrom": {"Ga": [[1.244, 11.245, 11.136], [6.974, 4.522, 1.498], [7.578, 12.153, 6.03], [12.777, 5.78, 9.593], [7.529, 9.908, 5.199], [0.314, 11.73, 4.976], [6.719, 10.674, 13.384], [6.172, 8.167, 0.466], [2.571, 8.664, 13.812], [13.459, 0.167, 1.771], [6.136, 3.021, 6.526], [4.998, 10.806, 11.607], [7.312, 0.373, 9.967], [4.294, 5.943, 7.955], [4.212, 5.421, 12.212], [11.96, 12.674, 9.728], [9.115, 9.531, 8.726], [1.867, 13.05, 9.658], [12.037, 9.125, 11.905], [2.055, 8.656, 7.643], [3.17, 13.837, 2.677], [12.384, 2.617, 12.456], [9.915, 4.105, 5.5], [3.266, 4.118, 3.838], [3.92, 10.419, 4.662], [10.633, 5.24, 1.418], [13.561, 4.354, 2.805], [11.868, 8.504, 6.591], [0.535, 7.228, 0.493], [8.986, 3.733, 9.371]], "Ge": [[13.954, 13.785, 6.216], [8.367, 10.302, 2.957], [12.618, 1.561, 5.173], [8.879, 2.419, 3.997], [12.028, 3.393, 6.815], [9.811, 13.906, 10.129], [12.689, 6.112, 7.147], [5.039, 10.533, 9.107], [2.245, 0.775, 6.047], [2.313, 2.755, 7.494], [13.98, 2.035, 3.233], [6.465, 2.006, 4.303], [4.442, 13.8, 6.707], [4.532, 8.374, 7.98], [9.702, 13.528, 0.005], [5.165, 3.237, 2.512], [10.605, 11.264, 3.408], [9.986, 7.707, 11.841], [6.671, 11.599, 1.681], [1.583, 9.019, 10.069], [6.045, 13.637, 4.878], [5.841, 1.241, 8.153], [13.912, 2.454, 8.289], [10.204, 1.292, 12.187], [10.577, 0.647, 4.088], [2.304, 1.811, 3.851], [11.193, 13.318, 2.042], [3.901, 2.169, 9.29], [3.212, 0.651, 11.041], [2.08, 10.649, 6.271], [10.024, 7.29, 0.272], [2.547, 1.909, 13.107], [3.382, 12.01, 7.938], [4.905, 12.195, 3.276], [13.813, 13.965, 8.652], [8.323, 8.291, 1.666], [3.944, 4.232, 6.235]], "Te": [[6.656, 5.841, 13.234], [0.101, 3.616, 10.611], [10.227, 12.602, 5.748], [4.563, 1.292, 0.709], [9.291, 3.002, 1.401], [7.55, 0.019, 1.387], [5.106, 4.405, 10.005], [9.22, 8.248, 6.418], [10.103, 1.696, 8.13], [2.857, 11.262, 13.243], [1.496, 6.113, 3.067], [0.141, 0.719, 13.252], [2.475, 4.458, 13.817], [11.458, 5.73, 3.878], [7.912, 4.947, 7.261], [5.38, 8.339, 5.455], [7.952, 2.658, 11.609], [3.768, 7.948, 11.504], [7.807, 8.207, 10.571], [1.305, 6.263, 6.92], [13.977, 7.393, 11.346], [12.666, 9.697, 4.306], [12.789, 11.626, 12.16], [1.045, 12.149, 2.364], [7.485, 11.651, 8.677], [4.054, 8.267, 1.908], [7.65, 6.35, 3.286], [12.193, 8.721, 0.716], [5.543, 13.508, 11.798], [12.924, 4.703, 0.165], [11.749, 10.021, 8.895], [9.198, 11.297, 12.671], [10.599, 5.226, 11.004]]}}, "run_times": ["melt and quench on a learned NEP in LAMMPS, and an anneal on PET-MAD-S 1.6, 6 runs (100 atoms): 1,124 to 1,143 s each on 4 vCPUs (AMD EPYC).", "r²SCAN+rVV10 relaxation in VASP, 6 runs (100 atoms): 351 to 1,112 s each on 16 vCPUs (AMD EPYC, Intel Xeon).", "r²SCAN response to a field in VASP, with no result: 87 s on 16 vCPUs (AMD EPYC).", "r²SCAN+rVV10 elastic constants in VASP, 6 runs (100 atoms): 679 to 1,278 s each on 16 vCPUs (AMD EPYC, Intel Xeon).", "HSE06 levels in VASP, 4 runs (100 atoms): 175 to 232 s each on 16 vCPUs (AMD EPYC, Intel Xeon).", "r²SCAN optical spectrum in VASP, 4 runs (100 atoms): 402 to 572 s each on 16 vCPUs (AMD EPYC, Intel Xeon).", "r²SCAN response to a field in VASP, 3 runs (100 atoms): 2,125 to 2,803 s each on 16 vCPUs (AMD EPYC).", "r²SCAN+rVV10 force constants in VASP, 3 runs (100 atoms): 557 to 704 s each on 16 vCPUs (AMD EPYC)."]}